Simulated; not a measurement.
{"formula": "K4ZnW3O12", "space_group": "P-1", "property": "elastic stiffness", "method": {"name": "r²SCAN, from the stresses under strains of about 1% with the atoms relaxed, at 0 K", "program": "dft", "known_error": "In our tests of r²SCAN on semiconductors and insulators without moments, the bulk modulus was typically 6% from the measured one (167 crystals), and the shear modulus 4%, mostly too high (57)."}, "notes": ["The constants are the independent ones, in Voigt's notation, with x along a and y in the plane of a and b.", "The first three moduli are a polycrystal's, as Hill's means of Reuss's and Voigt's bounds, and they give the sound speeds and the Debye temperature. The hydrostatic bulk modulus is a single crystal's, in the limit of zero pressure. The minimum conductivity is Cahill's estimate of what vibrations alone would carry in the same solid fully disordered, at high temperature, and isn't the crystal's.", "An elastically stable crystal can still have unstable vibrations.", "The values leave out spin–orbit coupling.", "The remaining notes are on the crystal's structure and ground state.", "In a wide-gap oxide of Ti, V, Nb, Ta, Mo or W, the gap in r²SCAN is typically 0 to 15% below the measured edge of absorption, by our tests."], "values": {"bulk_modulus_GPa": 30.8, "shear_modulus_GPa": 14.0, "young_modulus_GPa": 36.4, "poisson_ratio": 0.3, "elastically_stable": true, "elastic_constants_GPa": {"C11": 52.7, "C12": 17.5, "C13": 17.5, "C22": 55.9, "C23": 24.5, "C33": 58.3, "C44": 13.9, "C55": 12.8, "C66": 12.3, "C14": 3.7, "C15": 0.4, "C16": -3.3, "C24": -0.5, "C25": 2.4, "C26": 4.2, "C34": 7.1, "C35": 4.9, "C36": -1.1, "C45": -1.4, "C46": 1.4, "C56": 1.4}, "density_g_per_cm3": 4.53, "hydrostatic_bulk_modulus_GPa": 29.9, "bulk_modulus_bounds_GPa": [29.9, 31.8], "shear_modulus_bounds_GPa": [13.0, 15.0], "universal_anisotropy_index": 0.84, "bulk_over_shear_modulus": 2.21, "young_moduli_along_x_y_z_GPa": [43.1, 39.4, 39.7], "linear_compressibilities_along_x_y_z_per_TPa": [13.3, 8.65, 11.5], "longitudinal_sound_speed_km_per_s": 3.3, "transverse_sound_speed_km_per_s": 1.75, "mean_sound_speed_km_per_s": 1.96, "debye_temperature_K": 224, "minimum_lattice_thermal_conductivity_W_per_m_K": 0.56}, "structure": {"cell": {"a": 7.864, "b": 9.845, "c": 10.036, "alpha": 94.66, "beta": 106.29, "gamma": 105.76}, "sites": [["K", "1a", 0, 0, 0], ["K", "1d", 0.5, 0, 0], ["K", "2i", 0.1385, 0.8842, 0.5662], ["K", "2i", 0.2479, 0.4744, 0.5311], ["K", "2i", 0.2898, 0.7793, 0.2412], ["Zn", "2i", 0.3352, 0.4452, 0.1347], ["W", "2i", 0.1109, 0.6059, 0.8485], ["W", "2i", 0.2686, 0.2677, 0.8224], ["W", "2i", 0.3789, 0.1869, 0.363], ["O", "2i", 0.0561, 0.2699, 0.703], ["O", "2i", 0.0951, 0.6279, 0.6726], ["O", "2i", 0.1147, 0.4991, 0.1496], ["O", "2i", 0.1775, 0.7773, 0.9516], ["O", "2i", 0.2074, 0.1315, 0.4462], ["O", "2i", 0.2649, 0.271, 1.0027], ["O", "2i", 0.2845, 0.5203, 0.9135], ["O", "2i", 0.2832, 0.094, 0.7868], ["O", "2i", 0.3363, 0.0559, 0.2151], ["O", "2i", 0.3779, 0.36, 0.3156], ["O", "2i", 0.3989, 0.788, 0.5145], ["O", "2i", 0.4663, 0.3777, 0.7805]], "relaxed_in": "r²SCAN", "starting_structure": "a measured one from the Crystallography Open Database"}, "ground_state": {"method": "r²SCAN", "program": "dft", "energy_above_hull_meV_per_atom": 7, "magnetic_order": "none"}, "run_times": {"this_property": ["r²SCAN relaxation in a fixed cell for the elastic constants, 13 runs (40 atoms, 36 k-points): from 21 s (3 steps) to 2.1 min (6 steps) on 16 vCPUs, summing to 16 min."]}}